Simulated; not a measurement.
{"series": "on hydroxylated MgO(111), with 13.1 bridging OH per nm²: Mg(EtCp)₂ loses one EtCp after another, the first as it arrives from the gas", "what_changes": "the number of ligands already lost", "about": "These values are gathered from the members' own records, and the series may have further members that aren't given here. A pair of members is compared in the methods that have both. The methods disagree on it if two put it in opposite orders, each by more than any stated margin, and it's otherwise too close to tell if one is within that margin. Signs are counted likewise. A percentage is null where the mean size is within the margin. Agreement between methods doesn't show that they're right.", "quantities": [{"quantity": "the reaction energy, in eV", "methods_and_checks": ["Plane-wave PAW DFT on slabs in VASP 6.6.1, with no zero-point terms. A learned potential proposed the structures, r²SCAN+rVV10 converged them, and any other method is a single point on those. This sort of step missed our check against measurements. Against 4 measured apparent activation energies, of silanes with silica's OH and of water with Al–CH₃, with zero-point terms added, r²SCAN+rVV10 was off by 0.27 eV on average (31% of their mean size), and too low in 2. On the same structures the error was 0.26 eV (30%) in HSE06-D3(BJ), 0.28 eV (33%) in rev-vdW-DF2, 0.48 eV (56%) in RPBE. Of 5 differences over 0.3 eV between those cases, r²SCAN+rVV10 had the right sign in 3, and was off by 0.45 eV (55%) on average. One reference was measured in supercritical CO₂, and one is our slope through two measured rates. No barrier of a metal precursor, or on a nitride, was checked. As a rough test of energies, one molecule's ligand exchanges in r²SCAN+rVV10 released this share of a whole cycle's measured heat, which includes the film's condensation: 72% for Al₂O₃. These checks, and any counts of repeated searches, are from calculations in our DFT code, another code. On our DFT code's structures for 81 cases, VASP's barriers and energies differed from that code's by a mean 0.016 eV in r²SCAN+rVV10 (1.4% of their mean size), by 0.009 eV or less in HSE06-D3(BJ) and RPBE (under 1%), and by 0.031 eV in rev-vdW-DF2 (3%). In the 38 quickest of 64 cases that were repeated whole, r²SCAN+rVV10's values differed by a median 0.013 eV (1%). But three of those searches ended with another path or site, and had values up to fourfold, or 1.5 eV, apart. RPBE has no dispersion term, so can put a state that dispersion binds, as it does a large adsorbed molecule, far too high. The methods' agreement is therefore also counted without it."], "members": [{"member": "0", "note": "Its own record lists a doubt.", "r²SCAN+rVV10": -0.98, "HSE06-D3(BJ)": -1.28, "rev-vdW-DF2": -0.98, "RPBE": -0.32}, {"member": "1", "r²SCAN+rVV10": 2.81, "HSE06-D3(BJ)": 2.96, "rev-vdW-DF2": 2.49, "RPBE": 1.63}], "agreement": {"margin": 0.03, "all methods but RPBE": {"on_each_member's_sign": {"agree": 2, "disagree": 0}, "on_each_pair's_order": {"agree": 1, "disagree": 0}}, "all methods": {"on_each_member's_sign": {"agree": 2, "disagree": 0}, "on_each_pair's_order": {"agree": 1, "disagree": 0}}, "HSE06-D3(BJ) against r²SCAN+rVV10": {"on_each_member's_sign": {"agree": 2, "disagree": 0}, "on_each_pair's_order": {"agree": 1, "disagree": 0}, "mean_difference": -0.075, "mean_absolute_difference_as_percent_of_the_mean_size": 11.9, "mean_absolute_difference_in_changes_between_members_as_percent_of_their_mean_size": 11.9}, "rev-vdW-DF2 against r²SCAN+rVV10": {"on_each_member's_sign": {"agree": 2, "disagree": 0}, "on_each_pair's_order": {"agree": 1, "disagree": 0}, "mean_difference": -0.16, "mean_absolute_difference_as_percent_of_the_mean_size": 8.4, "mean_absolute_difference_in_changes_between_members_as_percent_of_their_mean_size": 8.4}, "RPBE against r²SCAN+rVV10": {"on_each_member's_sign": {"agree": 2, "disagree": 0}, "on_each_pair's_order": {"agree": 1, "disagree": 0}, "mean_difference": -0.26, "mean_absolute_difference_as_percent_of_the_mean_size": 48.5, "mean_absolute_difference_in_changes_between_members_as_percent_of_their_mean_size": 48.5}}}]}